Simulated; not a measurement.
{"formula": "LaMg3Zn", "space_group": "P2_1/m", "property": "electric field gradients and quadrupole couplings", "method": {"name": "r²SCAN", "program": "dft", "known_error": "In our tests on 74 crystals, 83 quadrupole couplings of various elements lay typically 10% from the measured ones, and within 25% four times in five, though small ones can be far off."}, "notes": ["The gradients are for atoms at rest. Vzz is the tensor's principal value of largest size. A coupling is the size of eQVzz/h, for the isotope's tabulated quadrupole moment Q (Stone, IAEA, INDC(NDS)-0833, 2021). A site's number counts its element's sites in the structure's order."], "caution": "Some of these results are doubtful; see the notes after them.", "structure": {"cell": {"a": 5.969, "b": 5.981, "c": 7.494, "beta": 112.8}, "sites": [["La", "2e", 0.209, 0.25, 0.1258], ["Mg", "2e", 0.6628, 0.25, 0.6089], ["Mg", "4f", 0.2135, 0.0057, 0.693], ["Zn", "2e", 0.6256, 0.25, 0.9624]], "relaxed_in": "r²SCAN", "starting_structure": "a calculated one from the Alexandria database"}, "values": {"sites": {"La": {"Vzz_1e21_V_per_m2": -5.91, "asymmetry": 0.83, "Vzz_axis": "at 29° to its shortest bond (to Zn)", "isotope": "139La", "quadrupole_coupling_size_MHz": 29.4, "highest_NQR_line_MHz": 5.84}, "Mg1": {"Vzz_1e21_V_per_m2": -1.02, "asymmetry": 0.14, "isotope": "25Mg", "quadrupole_coupling_size_MHz": 4.91, "highest_NQR_line_MHz": 1.47}, "Mg2": {"Vzz_1e21_V_per_m2": 0.31, "asymmetry": 0.91, "isotope": "25Mg", "quadrupole_coupling_size_MHz": 1.51, "highest_NQR_line_MHz": 0.404}, "Zn": {"Vzz_1e21_V_per_m2": -2.09, "asymmetry": 0.83, "isotope": "67Zn", "quadrupole_coupling_size_MHz": 6.18, "highest_NQR_line_MHz": 1.68}}}, "ground_state": {"method": "r²SCAN", "program": "dft", "energy_above_hull_meV_per_atom": 72, "magnetic_order": "none"}, "notes_on_the_results": {"notes": ["At Mg1, Mg2 and Zn, a coarser mesh of k-points may change the gradient by up to a quarter, or by 0.04 × 10²¹ V/m² where it is small.", "Where the asymmetry is near 1, Vzz's sign and axis say little."]}, "run_times": {"this_property": ["r²SCAN single point with electric field gradients, 2 runs (10 atoms): 13 s (810 k-points) and 75 s (1,584 k-points) on 16 vCPUs."]}}